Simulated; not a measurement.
{"formula": "Mn2FeV3(PO4)6", "space_group": "P1", "property": "orbital make-up of the electronic states", "method": {"name": "r²SCAN+U (U = 1.7 eV on Mn, 2.5 eV on Fe and 1 eV on V), with Löwdin's projections of the states", "program": "our DFT code", "known_error": "In our tests on eleven compounds of Cr to Ni, VASP's U, which acts on other orbitals than our DFT code's, gave the d states 1 to 9 points more of the valence edge, in one made the lowest empty state another band's, and moved the d states' centre up by up to 0.4 eV and the anion's p down by up to 0.6 in the five where those were compared, while another choice of orbitals often changes a share by 10 to 60% of itself."}, "notes": ["Our DFT code projects the states on free atoms' orbitals, made orthogonal by Löwdin's method, and our own script averages over energy, so counts and shares are approximate.", "A shell's centre is the mean energy of the middle 80% of its filled states, over all its element's atoms, and its marks are the means around their 10% and 90% points. Its count includes its share of the bonds, so a formally empty shell has one too.", "What a shell has below the lowest energy that is counted, as in the 2s bands of N, O and F, is left out, so its count can be short.", "Energies are from the valence-band top, and states are counted down to −12 eV. A shell may have gaps between its marks, so its centre is a mean and needn't be a level. Weight in a distant band can pull a mark far out, and the centre too.", "The U lowers the filled states of the shell that it acts on and raises the empty ones, so these figures depend on its size.", "The shares of the highest filled and the lowest empty state are means over any states that are degenerate with them. Those within 0.3 eV can differ, since a flatter band nearby can outweigh that state.", "The rest of the states lies in shells that aren't named, such as most elements' outer s, or in no orbital, as between the atoms. Most metals' empty p shells aren't projected on, so their neighbours' counts and shares take in part of that weight.", "The remaining notes are on the crystal's structure and ground state.", "In our tests on oxides, the gap in r²SCAN with a U missed measured ones by 0.5 eV on average, and was about as often too wide as too narrow.", "r²SCAN+U can choose the wrong magnetic order, or give one to a crystal that really has none.", "With a U, an order of the d orbitals can distort a crystal far more than it really does."], "caution": "The crystal's structure or ground state is in some doubt; see the notes after the results.", "structure": {"cell": {"a": 8.498, "b": 8.506, "c": 8.525, "alpha": 60.18, "beta": 60.32, "gamma": 60.31}, "sites": [["Mn", "1a", 0, 0, 0], ["Mn", "1a", 0.499, 0.5, 0.4973], ["Fe", "1a", 0.8542, 0.8554, 0.8543], ["V", "1a", 0.1432, 0.1444, 0.1434], ["V", "1a", 0.3549, 0.3563, 0.3548], ["V", "1a", 0.6426, 0.641, 0.6405], ["P", "1a", 0.0424, 0.4576, 0.7489], ["P", "1a", 0.2486, 0.9607, 0.5402], ["P", "1a", 0.4563, 0.7508, 0.0418], ["P", "1a", 0.5401, 0.2497, 0.9601], ["P", "1a", 0.749, 0.0424, 0.4564], ["P", "1a", 0.9593, 0.5406, 0.2475], ["O", "1a", 0.0054, 0.3817, 0.1786], ["O", "1a", 0.0131, 0.6183, 0.801], ["O", "1a", 0.0643, 0.262, 0.9149], ["O", "1a", 0.0865, 0.9522, 0.7325], ["O", "1a", 0.1171, 0.4934, 0.3189], ["O", "1a", 0.1806, 0.0066, 0.3809], ["O", "1a", 0.2379, 0.4334, 0.5836], ["O", "1a", 0.2601, 0.9164, 0.0677], ["O", "1a", 0.3197, 0.1186, 0.4934], ["O", "1a", 0.381, 0.1821, 0.0038], ["O", "1a", 0.4115, 0.7669, 0.5494], ["O", "1a", 0.4314, 0.5845, 0.2378], ["O", "1a", 0.4872, 0.7014, 0.8798], ["O", "1a", 0.4935, 0.3202, 0.1176], ["O", "1a", 0.5505, 0.4127, 0.766], ["O", "1a", 0.5836, 0.2385, 0.4323], ["O", "1a", 0.6171, 0.8022, 0.0145], ["O", "1a", 0.6974, 0.8807, 0.4864], ["O", "1a", 0.7332, 0.0876, 0.951], ["O", "1a", 0.7656, 0.5494, 0.4087], ["O", "1a", 0.8013, 0.0123, 0.6174], ["O", "1a", 0.8812, 0.4904, 0.6945], ["O", "1a", 0.9149, 0.0664, 0.2612], ["O", "1a", 0.9521, 0.7335, 0.0851]], "relaxed_in": "r²SCAN+U (U = 1.7 eV on Mn, 2.5 eV on Fe and 1 eV on V)", "starting_structure": "a calculated one from the Materials Project"}, "values": {"filled_shells": {"Mn 3d": {"electrons_per_atom": 5.1, "centre_eV": -3.09, "lower_mark_eV": -5.5, "upper_mark_eV": -1.3}, "Fe 3d": {"electrons_per_atom": 5.6, "centre_eV": -7.12, "lower_mark_eV": -9.1, "upper_mark_eV": -3.3}, "V 3d": {"electrons_per_atom": 2.9, "centre_eV": -3.75, "lower_mark_eV": -8.2, "upper_mark_eV": -0.2}, "P 3p": {"electrons_per_atom": 1.0, "centre_eV": -6.8, "lower_mark_eV": -8.2, "upper_mark_eV": -3.9}, "O 2p": {"electrons_per_atom": 5.0, "centre_eV": -4.6, "lower_mark_eV": -8.3, "upper_mark_eV": -2.1}}, "shares_within_0.3_eV_of_the_valence_band_top_percent": {"V 3d": 75, "O 2p": 20, "P 3p": 1, "Fe 3d": 1, "the rest": 3}, "shares_within_0.3_eV_of_the_conduction_band_bottom_percent": {"V 3d": 75, "O 2p": 20, "P 3p": 1, "the rest": 3}, "shares_of_the_highest_filled_state_percent": {"V 3d": 73, "O 2p": 23, "P 3p": 1, "Fe 3d": 1, "the rest": 2}, "shares_of_the_lowest_empty_state_percent": {"V 3d": 77, "O 2p": 18, "P 3p": 2, "Fe 3d": 1, "the rest": 3}}, "ground_state": {"method": "r²SCAN+U", "program": "our DFT code", "energy_above_hull_meV_per_atom": 0, "magnetic_order": "antiferromagnetic", "kind_of_order_is_decided_in_this_method": false}, "notes_on_the_results": {"notes": ["The remaining notes are on the crystal's structure and ground state.", "The crystal's structure is within 0.1 Å of space group R3.", "The crystal's relaxation began in space group R3 with 36 atoms in the primitive cell, and didn't keep that symmetry.", "The magnetic order is undecided, since the lowest states are too close to rank with confidence.", "The electrons with a U may settle in several states, and this is the lowest that a search found in this cell."]}, "run_times": {"this_property": ["Our DFT code, r²SCAN+U single point with density of states (72 atoms, 48 k-points, 245-point k-mesh for the density of states, spin-polarised): 28 min on 16 vCPUs (AMD EPYC)."]}}